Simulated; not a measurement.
{"formula": "ZrV3S6", "space_group": "P6_322", "property": "relaxed structure and formation energy", "method": {"name": "r²SCAN", "program": "dft", "known_error": "On magnetic metals in our tests, it missed measured formation enthalpies by 0.08 eV per atom and volumes by 2% on average. Its competing phases and elements may have used any of our builds. Put on one zero, their energies agreed within 0.13 meV per atom in nine of ten, but about one magnetic run in fifty ended in another state."}, "notes": ["A learned potential took the relaxation's first steps, and DFT finished it. No distortion of lower symmetry was looked for, except any that an order of spins or orbitals brings, so the crystal may be unstable against one.", "The hull is built from a list of measured and predicted phases of these elements, in the same method. Most of those were relaxed by a learned potential and then loosely by DFT, which in a few left the potential's cell as it was.", "In our tests the cohesive energies of 22 transition metals missed by 0.4 eV per atom on average, and a compound carries its elements' errors in proportion.", "The states at the Fermi level are averaged over about 0.1 eV.", "A label such as V1 counts that element's sites, in the structure's order.", "Through its 6 S, Zr shares faces with 2 V, and corners with 12 V. Through its 6 S, V1 shares edges with 6 V, and corners with 6 Zr. Through its 6 S, V2 shares a face with 1 Zr, edges with 6 V, and corners with 3 Zr.", "The formation energy is relative to ω-Zr (lower in r²SCAN than its usual form), bcc V and orthorhombic S₈.", "Our list of phases has no other structure of this formula, so none was compared.", "Without a U, r²SCAN can turn an insulating sulfide or selenide with moments into a metal, as r²SCAN did GaV₄S₈ in our tests, though most such metals had no gap in HSE06 either.", "r²SCAN can give a metal moments that are too large, or that the real one lacks, and can choose the wrong order."], "values": {"formation_energy_eV_per_atom": -1.284, "energy_above_hull_meV_per_atom": 166, "cohesive_energy_eV_per_atom": 5.03, "band_gap_eV": 0.0, "states_at_fermi_level_per_eV_per_atom": 0.39, "unenhanced_sommerfeld_coefficient_mJ_per_K2_per_mol_of_atoms": 0.92, "density_g_per_cm3": 4.0, "volume_Å3_per_atom": 18.13, "magnetic_order": "ferrimagnetic", "kind_of_order_is_decided_in_this_method": true, "net_moment_μB_per_formula_unit": 1.0, "dimensions_of_bonding": 3, "is_polar": false, "nearest_neighbours_Å": {"V–S": 2.41, "Zr–S": 2.55}, "neighbours": {"Zr": "6 S at 2.55 Å and 2 V at 3.16 Å [ZrS₆ octahedron, angles 81 to 99°]", "V1": "6 S at 2.42 Å and 6 V at 3.33 Å [VS₆ trigonal prism]", "V2": "6 S (3 at 2.41 and 3 at 2.42 Å), 1 Zr at 3.16 Å and 6 V at 3.33 Å [VS₆ trigonal prism]", "S": "3 V (1 at 2.41 and 2 at 2.42 Å) and 1 Zr at 2.55 Å"}, "lowest_mixture_of_other_formulas": [{"formula": "V3S4", "space_group": "C2/m", "share_of_atoms": 0.7, "formation_energy_eV_per_atom": -1.304, "structure_is_from": "the Materials Project"}, {"formula": "ZrS2", "space_group": "P-3m1", "share_of_atoms": 0.3, "formation_energy_eV_per_atom": -1.793, "structure_is_from": "the Materials Project"}], "energy_above_that_mixture_meV_per_atom": 166}, "structure": {"cell": {"a": 5.767, "c": 12.587}, "sites": [["Zr", "2c", "1/3", "2/3", 0.25], ["V", "2a", 0, 0, 0], ["V", "4f", "1/3", "2/3", 0.5008], ["S", "12i", -0.0001, 0.3338, 0.1166]], "relaxed_in": "r²SCAN", "before_relaxation": {"source": "a guess, made by putting other elements into a known structure and scaling its cell", "space_group": "P6_322", "cell": {"a": 5.677, "c": 12.244}, "sites": [["Zr", "2c", "1/3", "2/3", 0.25], ["V", "2a", 0, 0, 0], ["V", "4f", "1/3", "2/3", 0.5021], ["S", "12i", 0.0022, 0.3338, 0.1261]]}}, "run_times": {"relaxation_and_ground_state": ["The learned potential PET-OMat, first guess at the structure, which DFT may not use (20 atoms): 9 s on 4 vCPUs (AMD EPYC).", "r²SCAN single point, 4 runs (20 atoms): from 13 s (108 k-points, light settings) to 26 s (108 k-points, spin-polarised, light settings) on 4 vCPUs (AMD EPYC), summing to 86 s.", "r²SCAN single point, 15 runs (spin-polarised): from 9 s (20 atoms, 108 k-points, light settings) to 2.2 min (40 atoms, 200 k-points) on 16 vCPUs (AMD EPYC), summing to 8.2 min.", "r²SCAN relaxation, 3 runs (spin-polarised): from 38 s (20 atoms, 147 k-points, 5 steps) to 2.6 min (40 atoms, 60 k-points, 7 steps) on 16 vCPUs (AMD EPYC), summing to 4.0 min.", "r²SCAN single point, 6 runs (20 atoms, spin-polarised): from 21 s to 4.0 min (both of those: 108 k-points, light settings) on 16 vCPUs (AMD EPYC), summing to 9.2 min.", "r²SCAN relaxation (20 atoms, 400 k-points, spin-polarised, 4 steps): 4.0 min on 16 vCPUs (AMD EPYC).", "r²SCAN single point with band energies, 2 runs (20 atoms, 400 k-points, spin-polarised): 35 s (bands at 25 k-points) and 46 s (bands at 76 k-points) on 16 vCPUs (AMD EPYC).", "Together these used 7.2 vCPU-hours."]}}